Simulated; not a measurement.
{"formula": "CsRbCdBr4", "space_group": "P2_1/m", "property": "electric field gradients and quadrupole couplings", "method": {"name": "r²SCAN+rVV10", "program": "dft", "known_error": "In our tests on 74 crystals, 83 quadrupole couplings of various elements lay typically 10% from the measured ones, and within 25% four times in five, though small ones can be far off."}, "notes": ["The gradients are for atoms at rest. Vzz is the tensor's principal value of largest size. A coupling is the size of eQVzz/h, for the isotope's tabulated quadrupole moment Q (Stone, IAEA, INDC(NDS)-0833, 2021). A site's number counts its element's sites in the structure's order.", "The remaining notes are on the crystal's structure and ground state.", "The gap of a halide in r²SCAN+rVV10 is typically 25 to 35% too narrow, by our tests."], "caution": "Some of these results are doubtful; see the notes after them.", "values": {"sites": {"Cs": {"Vzz_1e21_V_per_m2": -2.85, "asymmetry": 0.81, "isotope": "133Cs", "quadrupole_coupling_size_MHz": 0.236, "highest_NQR_line_MHz": 0.047}, "Rb": {"Vzz_1e21_V_per_m2": -3.15, "asymmetry": 0.34, "isotope": "87Rb", "quadrupole_coupling_size_MHz": 10.2, "highest_NQR_line_MHz": 5.18}, "Cd": {"Vzz_1e21_V_per_m2": -2.31, "asymmetry": 0.45}, "Br1": {"Vzz_1e21_V_per_m2": 20.0, "asymmetry": 0.03, "Vzz_axis": "towards a neighbouring Cd", "isotope": "79Br", "quadrupole_coupling_size_MHz": 149, "highest_NQR_line_MHz": 74.7}, "Br2": {"Vzz_1e21_V_per_m2": 23.7, "asymmetry": 0.12, "Vzz_axis": "towards a neighbouring Cd", "isotope": "79Br", "quadrupole_coupling_size_MHz": 177, "highest_NQR_line_MHz": 88.9}, "Br3": {"Vzz_1e21_V_per_m2": 19.9, "asymmetry": 0.16, "Vzz_axis": "towards a neighbouring Cd", "isotope": "79Br", "quadrupole_coupling_size_MHz": 149, "highest_NQR_line_MHz": 74.7}}}, "structure": {"cell": {"a": 7.099, "b": 7.664, "c": 10.366, "beta": 111.55}, "sites": [["Cs", "2e", 0.1953, 0.25, 0.4125], ["Rb", "2e", 0.3083, 0.25, 0.9657], ["Cd", "2e", 0.6935, 0.25, 0.7864], ["Br", "2e", 0.8793, 0.25, 0.0553], ["Br", "2e", 0.9216, 0.25, 0.6436], ["Br", "4f", 0.5488, 0.016, 0.2713]], "relaxed_in": "r²SCAN+rVV10", "starting_structure": "a calculated one from the Alexandria database"}, "ground_state": {"method": "r²SCAN+rVV10", "program": "dft", "energy_above_hull_meV_per_atom": 30, "magnetic_order": "none"}, "notes_on_the_results": {"notes": ["By Löwdin's projections, Br1's p orbital along the axis of Vzz holds 1.77 electrons, and the two across it 1.94 each on average; Br2's p orbital along the axis of Vzz holds 1.75 electrons, and the two across it 1.91 each on average; Br3's p orbital along the axis of Vzz holds 1.79 electrons, and the two across it 1.91 each on average. These counts move charge from anions to cations, so they compare only between sites with like neighbours, and to about 0.03 electron. In our tests an imbalance of under 0.2 electron followed the gradient poorly.", "Where the asymmetry is near 1, Vzz's sign and axis say little."]}, "run_times": {"this_property": ["r²SCAN+rVV10 single point with electric field gradients (14 atoms, 72 k-points): 23 s on 16 vCPUs (Intel Xeon).", "r²SCAN+rVV10 single point (14 atoms, 72 k-points): 12 s on 16 vCPUs (AMD EPYC).", "Together these used 9.3 vCPU-minutes."]}}